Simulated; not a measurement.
{"formula": "Sr2BrCl3", "space_group": "Amm2", "property": "relaxed structure and formation energy", "method": {"name": "r²SCAN+rVV10", "program": "dft"}, "notes": ["A learned potential took the relaxation's first steps, and DFT finished it. No distortion of lower symmetry was looked for, except any that an order of spins or orbitals brings, so the crystal may be unstable against one.", "The hull is built from a list of measured and predicted phases of these elements, in the same method. Most of those were relaxed by a learned potential and then loosely by DFT, which in a few left the potential's cell as it was.", "A label such as Sr1 counts that element's sites, in the structure's order.", "The formation energy is relative to fcc Sr (ferromagnetic in r²SCAN+rVV10, unlike the real metal; the moments lower that metal by about 8 meV per Sr atom), solid Br₂ and Cl₂ molecules.", "Our list of phases has no other structure of this formula, so none was compared.", "The gap of a halide in r²SCAN+rVV10 is typically 25 to 35% too narrow, by our tests."], "values": {"formation_energy_eV_per_atom": -2.728, "energy_above_hull_meV_per_atom": 94, "cohesive_energy_eV_per_atom": 4.28, "band_gap_eV": 5.42, "gap_is_direct": true, "least_direct_gap_eV": 5.42, "density_g_per_cm3": 2.92, "volume_Å3_per_atom": 34.26, "magnetic_order": "none", "dimensions_of_bonding": 3, "is_polar": true, "nearest_neighbours_Å": {"Sr–Cl": 2.87, "Sr–Br": 3.02}, "neighbours": {"Sr1": "5 Cl (1 at 2.88 and 4 at 2.90 Å) and 1 Br at 3.02 Å [SrCl₅Br octahedron, angles 78 to 102°]", "Sr2": "4 Cl (2 at 2.87 and 2 at 2.89 Å) and 2 Br at 3.03 Å [SrCl₄Br₂ octahedron, angles 81 to 103°]", "Br": "3 Sr (1 at 3.02 and 2 at 3.03 Å)", "Cl1": "3 Sr (1 at 2.88 and 2 at 2.89 Å)", "Cl2": "3 Sr (1 at 2.87 and 2 at 2.90 Å)"}, "lowest_mixture_of_other_formulas": [{"formula": "SrBrCl", "space_group": "Pnma", "share_of_atoms": 0.5, "formation_energy_eV_per_atom": -2.713, "structure_is_from": "our own calculations"}, {"formula": "SrCl2", "space_group": "Pnma", "share_of_atoms": 0.5, "formation_energy_eV_per_atom": -2.932, "structure_is_by_analogy": true}], "energy_above_that_mixture_meV_per_atom": 94}, "structure": {"cell": {"a": 4.507, "b": 9.364, "c": 9.741}, "sites": [["Sr", "2a", 0, 0, 0], ["Sr", "2b", 0.5, 0, 0.4812], ["Br", "2a", 0, 0, 0.6898], ["Cl", "2a", 0, 0, 0.2958], ["Cl", "4e", 0.5, 0.1941, 0.9983]], "relaxed_in": "r²SCAN+rVV10", "before_relaxation": {"source": "a calculated one from the Alexandria database", "space_group": "Amm2", "cell": {"a": 4.551, "b": 9.526, "c": 9.899}, "sites": [["Sr", "2a", 0, 0, 0], ["Sr", "2b", 0.5, 0, 0.4817], ["Br", "2a", 0, 0, 0.689], ["Cl", "2a", 0, 0, 0.2961], ["Cl", "4e", 0.5, 0.1937, 0.9965]]}}, "notes_on_the_results": {"notes": ["Through its 1 Br and 5 Cl, Sr1 shares edges with 2 Sr, and corners with 8 Sr (Sr–Cl/Br–Sr 129 to 132°). Through its 2 Br and 4 Cl, Sr2 shares edges with 2 Sr, and corners with 8 Sr (Sr–Cl/Br–Sr 129 to 132°).", "The SrCl₂ in the mixture lies 9 meV per atom below a measured form, which is in space group Fm-3m (COD 1541509).", "The relaxed crystal is itself among the listed phases, one from Alexandria.", "No moments survive from a start with parallel spins.", "The band gap is direct, at Γ."], "on_the_method": {"known_error": "On compounds with a large volume per atom in our tests, it missed measured formation enthalpies by 0.06 eV per atom and volumes by 1.7% on average. Its competing phases and elements may have used any of our builds. Put on one zero, their energies agreed within 0.13 meV per atom in nine of ten, but about one magnetic run in fifty ended in another state."}}, "run_times": {"relaxation_and_ground_state": ["The learned potential PET-MAD, first guess at the structure, which DFT may not use (6 atoms): 8 s on 4 vCPUs (AMD EPYC).", "r²SCAN+rVV10 single point, 2 runs (6 atoms): 9 s (48 k-points, spin-polarised) and 12 s (180 k-points) on 4 vCPUs (Intel Xeon).", "r²SCAN+rVV10 relaxation (6 atoms, 48 k-points, 5 steps): 19 s on 4 vCPUs (Intel Xeon).", "r²SCAN+rVV10 single point with band energies, 2 runs (6 atoms, 48 k-points): 8 s (bands at 4 k-points) and 11 s (bands at 68 k-points) on 4 vCPUs (Intel Xeon).", "Together these used 4.5 vCPU-minutes."]}}